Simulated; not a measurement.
{"step": "TiCpCl3* → TiCl3* + (Cp)*", "covered_by": "CH3CH(CH2)CH3*, 5 in the cell, or 3.7 a nm²", "abbreviations": {"CH3CH(CH2)CH3": "isobutyl, C4H9", "Cp": "cyclopentadienyl, C5H5"}, "face": "γ-TiAl(110)", "about": "Part of a network of reactions for the thermal atomic layer deposition of TiAl on itself. The slab was cut from the crystal at rev-vdW-DF2's lattice (a = 2.808, c = 4.064 Å), and is 8.4 Å thick, with its lowest 57% of atoms held and Al outermost. Its indices are those of the usual four-atom cell, whose a is √2 times that one. In rev-vdW-DF2 it had the lowest surface energy, by only 1 to 3%, of 8 endings of 5 low-index faces that aren't polar, each in its smallest cell, at chemical potentials midway between those of the film's equilibria with its two neighbouring solids. In rev-vdW-DF2's tests of this slab with Cl, CO and an adatom, a finer k-mesh than the energies' moved an energy of adsorption by up to 0.02 eV (1.3%), a wider cell (where the site was the same) by 0.02 eV (1.4%), and more held layers by 0.09 eV (6.0%), where the percentages are of those energies' mean size. The film is taken to be this form of the crystal, though it may grow in another, or be amorphous. The clean slab has no moment in rev-vdW-DF2, but r²SCAN+rVV10 has a magnetic state that is 5 meV an atom lower, which isn't used.", "method": "Plane-wave PAW DFT in our DFT code. rev-vdW-DF2 made the structures and vibrations, from starts that learned potentials proposed, and r²SCAN+rVV10, optB88-vdW and RPBE are single points on those structures. optB88-vdW is close kin to rev-vdW-DF2, so their agreement shows little. RPBE has no dispersion, so it binds large fragments too weakly, to the slab and to each other. A star marks what is adsorbed. Energies are electronic, with no zero-point energy unless they say so. PET-MAD ran with D3 dispersion. The slab is Al48Ti36, with its lowest 48 atoms held, in a cell of 1.37 nm² by 30 Å, with a dipole correction. Its k-mesh is 2×2 shifted for structures and 3×3 for energies, which are extrapolated from a Gaussian smearing of 0.2 eV. Each energy had a search for lower electronic states. rev-vdW-DF2's also tested for a magnet, and the other methods have spin only where it found one. In a bond or a structure the slab's atoms are marked (s) and the layer's (l), and z is from the slab's highest atom under the layer alone. Atoms count as bonded within 1.22 times the sum of their covalent radii plus 0.1 Å, and hollows of different stacking aren't told apart. Wavenumbers are with the slab held still, so by the reduced mass the stretch of a bond to one of its atoms is too low, by up to about half where that atom is much the lighter. The layer is held still too, so the stretch of a heavy atom's bond to one of its light atoms can be several times too low. The layer's copies are spectators, and whatever the equation names is added to them. Every structure has that same count, which stay whole on the slab but are arranged anew, and its energy is taken against the layer alone, as its own search arranged it, which needn't be the lowest way. What is added can squeeze the spectators into the rest of a small cell, which can cost more than on a wide face at this coverage. Only a metal atom that is added, bare or in a complex, may bond to spectators, and not if one of its ligands is their like. Any other bond to one counts as another species, and so as another step. Whether such a layer would form, or last at a process's temperature, isn't tested here. Each reactant and product is at its lowest found, in a cell of its own with the whole layer. But TiCpCl3* was sought by landing the free molecule, so a lower form may lie behind a barrier. A path may pass through such a form, and the values still count from the given one.", "the_layer_alone_in_rev-vdW-DF2": {"copies_by_their_bonds": {"C to 1 Al": 4, "C to 1 Al; C to 1 Al and 2 Ti; H to 1 Ti (×2)": 1}, "it_rebuilds_the_face": "It moves atoms of the slab by up to about 1.4 Å."}, "search": "The learned potential PET-MAD began 32 scans, tried tops in 128 further arrangements of the spectators, and refined the lowest. DFT tried 3 of its lowest paths, and a lower one may exist. Moves between sites, of the spectators too, are taken to be faster than the step.", "known_errors": ["Against 15 barriers of small molecules on Ru, Rh, Ir and NiAl, derived from measurements (three are those of functionals that match molecular beams, one of them RPBE), the mean absolute error was 0.41 eV (46% of the mean size) in rev-vdW-DF2, 0.50 (55%) in r²SCAN+rVV10, 0.35 (39%) in optB88-vdW and 0.16 (18%) in RPBE. On average rev-vdW-DF2 put the 7 from the gas 0.56 eV (77%) too low, the 5 splittings on the surface 0.29 eV (31%) too low and the 3 recombinations 0.28 eV (22%) too high. In rev-vdW-DF2, 29 differences between them of over 0.2 eV (0.87 on average) were 58% off, and 86% had the right sign. So rev-vdW-DF2 missed our pass mark (0.2 eV and 25%, with differences under 50% off and 85% right in sign). RPBE met it. Trends between faces are barely tested. No measured case had a halogen, a precursor or a large ligand, or was on Mo or a silicide.", "In all 26 whole reactions that were checked against tabulated enthalpies (of metal halides, carbonyls and RuO₄), all four methods put the way from the gaseous precursor to the film too far uphill, by a mean 1.6 to 1.9 eV a molecule (47% to 57% of the mean size). Their spread doesn't show this error, and how it's shared among the steps is unknown.", "That check is of clean faces. Among spectators only two values were checked, water's binding among O on Ru and CO's barrier to burning among O on Rh (with 0.44 of a layer, against the measured 0.5), and the mean absolute error was 0.18 eV (20% of the mean size) in rev-vdW-DF2, 0.33 (37%) in r²SCAN+rVV10, 0.18 (21%) in optB88-vdW and 0.27 (30%) in RPBE. These are too few for a pass.", "A lower arrangement may exist. A fragment that is no step's reactant has seldom had such a start.", "Of 161 random states and tops on covered faces, a search twice as long from another seed found one lower by over 0.1 eV for 29 (18%), by 1.12 eV at most, and only a higher one for 25. It found one for 1 of the 2 that had none.", "In 14 random cases with no spin in the narrower cells, VASP's r²SCAN+rVV10 gave the saddles' heights over their two ends within 0.008 eV of this program's on average (1.0% of their mean size), and 0.04 eV at worst."], "outcome": "On the lowest proposed path DFT found no saddle, and its products relaxed straight back to the reactants. The path may rise further, so the barrier is a lower bound for it. The top is no stationary point: DFT relaxed it with its reacting coordinates held where PET-MAD's path was highest, and with springs on any other bond within the adsorbate that was about to part. An earlier saddle, 0.08 eV lower in rev-vdW-DF2, changes how the reactants are bound, and this top is from a further search that began beyond it.", "top_above_the_reactants_eV": {"covered": {"rev-vdW-DF2": 1.66, "r²SCAN+rVV10": 1.68, "optB88-vdW": 1.75, "RPBE": 3.6, "range": "1.94 eV, 89% of their mean size (0.09 eV without RPBE)"}, "clean": {"rev-vdW-DF2": 1.01, "r²SCAN+rVV10": 1.1, "optB88-vdW": 1.12, "RPBE": 1.66}}, "top_above_the_free_molecule_eV": {"covered": {"rev-vdW-DF2": 1.14, "r²SCAN+rVV10": 1.13, "optB88-vdW": 1.01, "RPBE": 4.03, "range": "3.02 eV, 165% of their mean size (0.13 eV without RPBE)", "signs": "agree"}, "clean": {"rev-vdW-DF2": 0.08, "r²SCAN+rVV10": 0.19, "optB88-vdW": 0.04, "RPBE": 1.45}}, "rates": {"about": "By transition-state theory, at kT/h over the highest in free energy of the top and the two sides, with no tunnelling, diffusion or count of equivalent paths. Where two fragments meet, a constant is per site, and is to be multiplied by both coverages. The adsorbate's atoms vibrate harmonically on a rigid slab, with imaginary modes and those under 50 cm⁻¹ raised to that, which understates the entropy of what is loosely bound. They leave out the layer's own vibrations and the entropy of its arrangements. The products apart have no energy here, so no rise to them is counted.", "°C": [200, 300, 400], "forward": {"rev-vdW-DF2_zero_point_change_to_the_top_eV": -0.09, "rev-vdW-DF2_prefactor_over_the_top_at_300_°C_per_s": "3.3e+11", "log10_rate_constant_per_s": {"rev-vdW-DF2": [-5.3, -2.3, -0.2], "r²SCAN+rVV10": [-5.5, -2.5, -0.3], "optB88-vdW": [-6.2, -3.1, -0.9], "RPBE": [-26.0, -19.4, -14.7], "range": [20.7, 17.1, 14.5], "range_without_RPBE": [0.9, 0.8, 0.7]}}, "from_the_gas": {"about": "Of an ideal gas that is trapped at every collision, and then either leaves or takes this step, on 15 sites a nm². It assumes a free way to where the path begins, which may be a ready hole in the layer, so the real chance may be orders of magnitude lower.", "collisions_per_site_and_s_at_10_Pa": [5500.0, 5000.0, 4600.0], "log10_chance_per_collision_if_the_way_in_is_free": {"rev-vdW-DF2": [-17.6, -15.4, -13.8], "r²SCAN+rVV10": [-17.5, -15.3, -13.7], "optB88-vdW": [-16.2, -14.2, -12.8], "RPBE": [-48.4, -40.8, -35.4], "range": [32.2, 26.6, 22.6], "range_without_RPBE": [1.4, 1.2, 1.0]}}}, "in_rev-vdW-DF2": {"apart": {"TiCpCl3*": "it lies clear of the slab"}, "along_the_path": {"before": {"eV_against_the_top_on_the_structures_mesh": -0.19, "parting_Ti1–C2_Å": 2.4, "bonded": "Ti to 4 Al and 1 Ti; Cl to 1 Al (×3)"}, "top": {"eV_against_the_top_on_the_structures_mesh": 0.0, "parting_Ti1–C2_Å": 3.02, "bonded": "Ti to 4 Al and 1 Ti; Cl to 1 Al (×3)"}}, "at_the_top": {"bonds_to_the_slab_Å": {"Ti1–Ti(s)": [2.84], "Ti1–Al(s)": [2.9, 2.94, 3.02, 3.05], "Cl12–Al(s)": [2.37], "Cl13–Al(s)": [2.32], "Cl14–Al(s)": [2.36]}, "own_bonds_Å": {"C2–C4": 1.43, "C4–C6": 1.41, "C6–C8": 1.42, "C2–C10": 1.42, "C8–C10": 1.4, "Ti1–Cl12": 2.37, "Ti1–Cl13": 2.43, "Ti1–Cl14": 2.34}, "bader_charge_e": -1.41, "bader_charges_e": {"Ti1": 1.27, "C2": -0.14, "C4": -0.11, "C6": -0.07, "C8": -0.06, "C10": -0.06, "Cl12": -0.76, "Cl13": -0.76, "Cl14": -0.75}, "work_function_eV": {"the_layer_alone": 4.2, "with_it": 4.66}, "wavenumbers_cm-1": "57i 52 76 79 109 115 121 125 131 151 153 162 205 206 216 272 291 357 579 583 682 701 728 778 786 817 852 988 999 1007 1023 1126 1247 1266 1276 1409 1437 3100 3114 3132 3140 3153", "to_the_nearest_spectators_Å": ["Cl14–H(l) 2.48", "Cl14–H(l) 2.55", "Cl12–H(l) 2.65"], "structure_Å": "Ti1 0.00 0.00 0.91; C2 -0.20 0.22 3.92; H3 -1.21 0.54 3.68; C4 0.95 1.08 3.98; H5 0.99 2.12 3.67; C6 1.96 0.37 4.65; H7 2.94 0.76 4.92; C8 1.47 -0.92 4.98; H9 2.03 -1.70 5.49; C10 0.14 -1.01 4.54; H11 -0.53 -1.86 4.68; Cl12 -1.12 2.01 1.47; Cl13 -1.90 -1.32 1.65; Cl14 1.77 -1.32 1.68; Ti(s) 0.11 0.03 -1.92; Al(s) -2.08 -1.27 -0.66; Al(s) 2.24 -1.38 -0.63; Al(s) -1.86 1.58 -0.74; Al(s) 2.04 1.50 -0.74; H(l) 2.30 -3.66 2.31; H(l) 0.15 -3.03 2.66; H(l) -3.40 0.83 2.14"}}, "notes": ["TiCpCl3* is bound differently on the clean face (Cl to 1 Al (×2)), so the two faces' values are of unlike states.", "On the clean face, the saddle's mode hardly changes the reacting Ti–C distance, so it's mainly another motion, such as a turn, a slide or an approach to the slab.", "In RPBE the reactant lies above the free molecule at this structure, so barriers and rates from that state mean little there."], "doubts": ["Some of these results are doubtful; see the notes after them."], "notes_on_the_results": {"doubts": ["TiCpCl3*, with the layer, moves an atom of the slab by about 1.4 Å, so it doesn't simply lie on the face as that was cut.", "TiCpCl3* on the clean face has a moment, but r²SCAN+rVV10 would make the whole slab a magnet. So that method ran without spin, and its energy includes rev-vdW-DF2's change with spin, of -0.10 eV.", "TiCpCl3* on the clean face has a moment in RPBE that differs from rev-vdW-DF2's by over 2 μB, so that energy may include the slab's own magnetism.", "The top, with the layer, moves an atom of the slab by about 1.56 Å, so it doesn't simply lie on the face as that was cut.", "The clean face's top has a moment, but r²SCAN+rVV10 would make the whole slab a magnet. So that method ran without spin, and its energy includes rev-vdW-DF2's change with spin, of -0.01 eV.", "The clean face's top has a moment in RPBE that differs from rev-vdW-DF2's by over 2 μB, so that energy may include the slab's own magnetism.", "Another path has a saddle in rev-vdW-DF2, at -0.03 eV from this top."]}, "run_times": ["a search for a fragment's layers with the learned potential PET-MAD (214 atoms): 9,742 s on 16 vCPUs (AMD EPYC).", "anneals by molecular dynamics, and relaxations with a learned potential, and not DFT (149 atoms): 112 s on one shared H100.", "relaxations with a learned potential, and not DFT (149 atoms): 2 s on one shared H100.", "rev-vdW-DF2 relaxation of a slab in our DFT code, 5 runs (149 atoms): 133 to 330 s each on 16 vCPUs (AMD EPYC, Intel Xeon).", "rev-vdW-DF2 single point on a slab in our DFT code, with a search for lower electronic states, 4 runs (149 to 163 atoms): 43 to 3,136 s each on 16 vCPUs (AMD EPYC, Intel Xeon).", "a search for a fragment's poses with the learned potential PET-MAD (98 atoms): 738 s on 16 vCPUs (AMD EPYC).", "a search for a step's saddles with the learned potential PET-MAD, 4 runs (98 to 163 atoms): 2,882 to 6,225 s each on 16 vCPUs (Intel Xeon).", "a search for a fragment's poses among spectators with the learned potential PET-MAD (163 atoms): 1,996 s on 16 vCPUs (AMD EPYC).", "rev-vdW-DF2 search for a saddle and its ends in our DFT code, with the learned potential PET-MAD choosing the steps, 4 runs (163 atoms): 2,791 to 10,270 s each on 16 vCPUs (Intel Xeon).", "r²SCAN+rVV10 single point on a slab in our DFT code, with a search for lower electronic states, 2 runs (149 to 163 atoms): 194 to 242 s each on 16 vCPUs (AMD EPYC, Intel Xeon).", "optB88-vdW single point on a slab in our DFT code, with a search for lower electronic states, 2 runs (149 to 163 atoms): 138 to 149 s each on 16 vCPUs (Intel Xeon).", "RPBE single point on a slab in our DFT code, with a search for lower electronic states, 2 runs (149 to 163 atoms): 90 to 93 s each on 16 vCPUs (AMD EPYC, Intel Xeon).", "rev-vdW-DF2 force constants of an adsorbate by finite differences in our DFT code, 3 runs (163 atoms): 598 to 1,161 s each on 16 vCPUs (Intel Xeon)."]}